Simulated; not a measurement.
{"formula": "Sr2Mn(PO4)(P2O7)", "space_group": "P2_1/c", "property": "a calculation that gave no result", "of": {"calculation": "magnetocrystalline anisotropy", "settings": {"functional": "r2SCAN", "self-consistent": false}}, "method": {"name": "magnetocrystalline anisotropy, for the crystal as relaxed in r²SCAN+U (U = 1.7 eV on Mn)", "program": "dft"}, "notes": ["The remaining notes are on the crystal's structure and ground state.", "In our tests on oxides, the gap in r²SCAN with a U missed measured ones by 0.5 eV on average, and was about as often too wide as too narrow.", "r²SCAN+U can choose the wrong magnetic order, or give one to a crystal that really has none."], "caution": "The crystal's structure or ground state is in some doubt; see the notes after the results.", "structure": {"cell": {"a": 6.668, "b": 6.849, "c": 19.124, "beta": 99.29}, "sites": [["Sr", "4e", 0.1615, 0.0402, 0.2685], ["Sr", "4e", 0.185, 0.1423, 0.5724], ["Mn", "4e", 0.4592, 0.6315, 0.6235], ["P", "4e", 0.0569, 0.1374, 0.908], ["P", "4e", 0.3212, 0.6898, 0.4566], ["P", "4e", 0.3236, 0.5406, 0.2288], ["O", "4e", 0.0056, 0.1867, 0.449], ["O", "4e", 0.1297, 0.5209, 0.6246], ["O", "4e", 0.1876, 0.5012, 0.4687], ["O", "4e", 0.191, 0.6928, 0.255], ["O", "4e", 0.191, 0.6616, 0.9142], ["O", "4e", 0.1942, 0.1366, 0.7025], ["O", "4e", 0.2033, 0.1799, 0.8566], ["O", "4e", 0.4113, 0.7401, 0.0317], ["O", "4e", 0.4233, 0.6119, 0.1638], ["O", "4e", 0.4896, 0.5158, 0.7156], ["O", "4e", 0.4982, 0.6198, 0.4194]], "relaxed_in": "r²SCAN+U (U = 1.7 eV on Mn)", "starting_structure": "a measured one from the Crystallography Open Database"}, "ground_state": {"method": "r²SCAN+U", "program": "dft", "energy_above_hull_meV_per_atom": 0, "magnetic_order": "ferromagnetic", "kind_of_order_is_decided_in_this_method": false}, "notes_on_the_results": {"notes": ["The anisotropy is not settled, since the spins' response to spin–orbit coupling comes out unstable. An unstable response may be the method's fault, or the calculated collinear order may be no minimum.", "The remaining notes are on the crystal's structure and ground state.", "The magnetic order is undecided, since the lowest states are too close to rank with confidence.", "The gap depends on the order: in r²SCAN+U and on the same k-points, another state, with opposed spins and no net moment, has a gap that is 0.26 eV wider."]}, "run_times": {"this_calculation": ["r²SCAN single point with force-theorem magnetic anisotropy, stopped by an error, 3 runs (68 atoms, 18 k-points, spin-polarised): 6.7 to 9.1 min each on 16 vCPUs, summing to 24 min."]}}